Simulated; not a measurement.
{"formula": "BaPdTe", "space_group": "P6_3/mmc", "property": "effective masses", "method": {"name": "r²SCAN+rVV10 without spin–orbit coupling or phonons, as the bare bands' conductivity masses, averaged over each edge's carriers at 300 K", "program": "The DFT code and BoltzTraP2 26.3.1"}, "notes": ["A carrier's mass is the harmonic mean over directions.", "The distance to the next band is the least at one k-point, among the states within 0.1 eV of the edge.", "Spin–orbit coupling on its heavy atoms can change the masses markedly.", "Spin–orbit coupling splits a degenerate valence top, and can make the holes' density-of-states mass lighter.", "The remaining notes are on the crystal's structure and ground state.", "Without spin–orbit coupling, a narrow gap in r²SCAN+rVV10 of a compound of Sb, Te, Hg or Tl can be too wide as well as too narrow."], "caution": "Some of these results are doubtful; see the notes after them.", "structure": {"cell": {"a": 4.705, "c": 9.022}, "sites": [["Ba", "2a", 0, 0, 0], ["Pd", "2c", "1/3", "2/3", 0.25], ["Te", "2d", "1/3", "2/3", 0.75]], "relaxed_in": "r²SCAN+rVV10", "starting_structure": "a calculated one from the Alexandria database"}, "values": {"electron_mass_mₑ": 0.58, "electron_masses_by_direction_mₑ": {"in the ab plane": 0.43, "along c": 1.9}, "electron_density_of_states_mass_mₑ": 1.4, "effective_density_of_conduction_states_at_300_K_per_cm3": 4.1e+19, "conduction_bottom_at": "M", "distance_to_the_next_conduction_band_eV": 0.13, "hole_mass_mₑ": 0.2, "hole_masses_by_direction_mₑ": {"in the ab plane": 0.14, "along c": 1.0}, "hole_density_of_states_mass_mₑ": 0.4, "effective_density_of_valence_states_at_300_K_per_cm3": 6.4e+18, "valence_top_at": "Γ", "distance_to_the_next_valence_band_eV": 0.0}, "ground_state": {"method": "r²SCAN+rVV10", "program": "dft", "energy_above_hull_meV_per_atom": 48, "magnetic_order": "none"}, "notes_on_the_results": {"notes": ["Two bands meet at the valence top, to within 5 meV.", "The gap of these bands, 0.26 eV, is well under HSE06's with spin–orbit coupling, 0.55, so a light band's mass is probably too light."], "on_the_method": {"known_error": "These bands' gap is far from HSE06's, which our tests don't cover, and a light band's mass can then be off by a factor of two or more."}}, "run_times": {"this_property": ["r²SCAN+rVV10 single point with band energies, 2 runs (6 atoms, 196 k-points): 12 s (bands at 36 k-points) and 17 s (bands at 63 k-points) on 4 vCPUs (AMD EPYC).", "r²SCAN+rVV10 single point with band energies, 4 runs (6 atoms, 196 k-points): from 7 s (bands at 183 k-points) to 11 s (bands at 320 k-points) on 16 vCPUs (AMD EPYC), summing to 34 s.", "BoltzTraP2, band interpolation and Boltzmann transport (6 atoms, 6 bands, 389 irreducible k-points): 28 s on 4 vCPUs (AMD EPYC).", "Together these used 13 vCPU-minutes."]}}